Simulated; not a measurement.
{"formula": "Ru7IrO16", "space_group": "Immm", "property": "lattice thermal conductivity", "of": {"temperature_K": 300}, "method": {"name": "the phonons' Boltzmann equation with three-phonon, four-phonon and isotope scattering but none by electrons or spins, and wave-like tunnelling between branches, on forces from r²SCAN", "program": "The DFT code, phono3py 4.13 and FourPhonon 1.3, with our own scripts for the force constants", "known_error": "In our test on six metals, against the lattice's part in published calculations that have the electrons' scattering, three came within 15% and three were about 2 to 4 times too high, and four carbides and nitrides that we checked for their high values were 4 to 9 times too high."}, "notes": ["The conductivity is the ordered model's. Scattering by disorder is left out, so the disordered alloy's may be several times lower, above all where it mixes unlike masses.", "The conductivity is a mean over directions, for the perfect lattice as it is at 0 K, whether or not that survives to this temperature.", "The force constants were fitted to the forces in 58 randomly displaced supercells, without the long-range forces of Born charges, which need a gap.", "The forces are those of the ferrimagnetic state that was calculated, at 0 K. Heat that the spins carry is left out, and so is their scattering of phonons. That scattering would lower the lattice's part, above all where the spins are disordered.", "In r²SCAN the crystal has no gap, or one of under 0.1 eV. Heat that electrons carry, which is most of a good metal's, is left out, and so is their scattering of phonons. In our test, InAs, InSb and black phosphorus, whose calculated gaps are under 0.1 eV, came within 13% of their measured conductivities. Cu, TiC and θ-TaN came within 15% of the lattice's part in published calculations that have that scattering, but W was 4 times as high. Al was about 2 to 3.5 times as high as published even without it. TiN, HfN, TaC and NbC, which were checked for their high values, were 4 to 9 times as high as published lattice parts.", "The strongest bonds set the cubic forces' share, which says little of a loosely held atom.", "The carriers' medians are weighted by the heat that each mode carries, and that of the free path needn't be the product of the other two. These medians follow whichever modes still carry the heat, so more scattering can raise them.", "Branches are counted from the lowest at each wavevector.", "The phonons' mesh has 294 wavevectors, and a listed mode's share of the heat is that of all its equivalent wavevectors together. The modes nearest Γ also stand for the longer waves that the mesh misses, so their shares, and those of the lowest frequencies, depend on the mesh.", "Tunnelling between branches is in the conductivity, and is left out of the shares of the heat and of the medians. Tunnelling isn't calculated again for any figure in grains, with one isotope or without four-phonon scattering.", "The grains' walls are taken to scatter every phonon.", "This cell is nearly made up of copies of a smaller one, whose branches it folds together, so tunnelling's share isn't settled. In our test, on structures that a learned potential relaxed and with its forces, practically pure MgO, Si and AlN in cells of 16 to 64 atoms got 11 to 25% less conductivity than in their own cells, and up to 22% of it counted as tunnelling, against under 1%.", "The heat capacity and the diffusivity too are the vibrations' alone.", "The supercells' electrons are smeared by 0.2 eV, which weakens any anomaly that comes from the Fermi surface.", "Wavevectors q are in the reciprocal axes of the conventional cell.", "The values leave out spin–orbit coupling.", "The remaining notes are on the crystal's structure and ground state.", "Without a U, r²SCAN can turn an insulating oxide or halide with moments into a metal.", "The magnetic orders were compared without spin–orbit coupling, which is strong on Ru, and can change which is lowest.", "r²SCAN can give a metal moments that are too large, or that the real one lacks, and can choose the wrong order."], "caution": "Some of these results are doubtful; see the notes after them.", "values": {"conductivity_W_per_m_K": 48, "conductivity_by_axis_W_per_m_K": {"a": 44, "b": 46, "c": 56}, "isotopically_pure_conductivity_W_per_m_K": 51, "conductivity_in_100_nm_grains_W_per_m_K": 19, "lattice_thermal_diffusivity_mm2_per_s": 17, "isochoric_heat_capacity_MJ_per_m3_K": 2.83, "heat_carriers": {"median_free_path_nm": 190, "median_speed_km_per_s": 4.0, "median_lifetime_ps": 40, "percent_of_heat_capacity_that_carries_half_the_heat": 1.0}, "frequency_below_which_heat_is_carried_cm-1": {"50%": 89, "90%": 205}, "percent_of_heat_by_frequency_cm-1": {"0 to 50": 20, "50 to 100": 40, "100 to 150": 20, "150 to 200": 10, "200 to 250": 5, "250 to 300": 2, "over 300": 4}, "percent_of_heat_by_branch": {"1": 30, "2": 24, "3": 20, "4": 4, "5": 3, "6": 2, "7 to 72": 18}, "modes_that_carry_the_most_heat": [{"branch": 2, "at": "q = (1/7, 0, 0)", "equivalent_wavevectors": 2, "frequency_cm-1": 31, "speed_km_per_s": 4.0, "lifetime_ps": 460, "percent_of_heat": 2.9}, {"branch": 2, "at": "q = (0, 1/7, 0)", "equivalent_wavevectors": 2, "frequency_cm-1": 30, "speed_km_per_s": 4.0, "lifetime_ps": 450, "percent_of_heat": 2.7}, {"branch": 1, "at": "q = (1/7, 1/7, 0)", "equivalent_wavevectors": 4, "frequency_cm-1": 43, "speed_km_per_s": 4.0, "lifetime_ps": 240, "percent_of_heat": 2.7}, {"branch": 3, "at": "q = (0, 0, 1/3)", "equivalent_wavevectors": 2, "frequency_cm-1": 75, "speed_km_per_s": 8.3, "lifetime_ps": 78, "percent_of_heat": 2.6}, {"branch": 3, "at": "q = (1/7, 1/7, 1/3)", "equivalent_wavevectors": 8, "frequency_cm-1": 102, "speed_km_per_s": 6.9, "lifetime_ps": 40, "percent_of_heat": 2.5}, {"branch": 2, "at": "q = (0, 0, 1/3)", "equivalent_wavevectors": 2, "frequency_cm-1": 38, "speed_km_per_s": 4.2, "lifetime_ps": 260, "percent_of_heat": 2.3}, {"branch": 3, "at": "q = (0, 1/7, 1/3)", "equivalent_wavevectors": 4, "frequency_cm-1": 92, "speed_km_per_s": 7.5, "lifetime_ps": 53, "percent_of_heat": 2.3}, {"branch": 3, "at": "q = (1/7, 1/7, 0)", "equivalent_wavevectors": 4, "frequency_cm-1": 68, "speed_km_per_s": 6.2, "lifetime_ps": 84, "percent_of_heat": 2.2}], "heat_capacity_weighted_anharmonic_linewidth_percent_of_frequency": 0.42, "cubic_forces_at_classical_thermal_displacements_percent_of_harmonic": 13, "four_phonon_percent_of_heat_carrying_phonons_scattering": 3, "tunnelling_percent_of_conductivity": null}, "structure": {"cell": {"a": 6.351, "b": 6.353, "c": 12.48}, "sites": [["Ru", "2a", 0, 0, 0], ["Ru", "4i", 0, 0, 0.2495], ["Ru", "4j", 0.5, 0, 0.1246], ["Ru", "4j", 0.5, 0, 0.3746], ["Ir", "2c", 0.5, 0.5, 0], ["O", "4e", 0.3042, 0, 0], ["O", "4f", 0.1944, 0.5, 0], ["O", "8l", 0, 0.1956, 0.1251], ["O", "8l", 0, 0.1943, 0.3746], ["O", "8m", 0.3055, 0, 0.2497]], "relaxed_in": "r²SCAN", "starting_structure": "an ordered model of a disordered alloy, made by putting other elements into a structure from the Materials Project or the Crystallography Open Database and relaxing it with the learned potential PET-OMat"}, "ground_state": {"method": "r²SCAN", "program": "dft", "energy_above_hull_meV_per_atom": 0, "magnetic_order": "ferrimagnetic"}, "notes_on_the_results": {"notes": ["Its phonons live so long that scattering by electrons, which is left out, may well dominate. So the conductivity may be several times too high, and fall too fast with temperature.", "The conductivity would be 3% higher without four-phonon scattering, and unchanged in the relaxation-time approximation.", "Our own correction for the longest sound waves, which phono3py's mesh samples poorly, gives 15% of the conductivity.", "A separate calculation of its harmonic spectrum, by frozen waves, found no imaginary mode at its own wavevectors."]}, "run_times": {"this_property": ["Drawing of randomly displaced supercells: 2 s on 4 vCPUs (Intel Xeon).", "r²SCAN single point, 60 runs (spin-polarised): from 57 s (72 atoms, 16 k-points) to 6.3 min (120 atoms, 32 k-points) on 16 vCPUs (AMD EPYC), summing to 3.1 h.", "r²SCAN single point, 2 runs (120 atoms, 60 k-points, spin-polarised): 7.0 to 7.8 min each on 32 vCPUs (AMD EPYC).", "phono3py and FourPhonon, phonon Boltzmann transport with three-phonon scattering and randomly sampled four-phonon processes, after a fit of force constants to given forces (24 atoms, 294 three-phonon q-points): 4.7 min on 16 vCPUs (Intel Xeon).", "Together these used 59 vCPU-hours."]}}